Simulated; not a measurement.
{"formula": "Ni2Al3", "space_group": "P-3m1", "property": "core-level binding energy in X-ray photoemission", "of": {"line": "Ni 2p3/2"}, "method": {"name": "HSE06 without the valence electrons' spin–orbit coupling, with a core electron lifted to the Fermi level on one atom in a supercell of 40 atoms, and the valence electrons relaxed (ΔSCF)", "program": "dft", "known_error": "In our tests without moments, this calculation in HSE06 put 15 measured lines of elements past Ti too low by 0.4 to 2.8 eV, so only differences between one element's crystals should be set against measurements."}, "notes": ["The energies are the calculation's own, with no measured line to set their scale. In the supercell, the DFT code's search for a lower state of the electrons was off. Satellites, vibrations and surfaces are left out."], "structure": {"cell": {"a": 4.007, "c": 4.861}, "sites": [["Ni", "2d", "1/3", "2/3", 0.1462], ["Al", "1a", 0, 0, 0], ["Al", "2d", "1/3", "2/3", 0.6484]], "relaxed_in": "r²SCAN", "starting_structure": "a calculated one from the Materials Project"}, "values": {"binding_energy_from_the_fermi_level_eV": 850.99, "counted_from": "the Fermi level"}, "ground_state": {"method": "r²SCAN", "program": "dft", "energy_above_hull_meV_per_atom": 0, "magnetic_order": "none"}, "notes_on_the_results": {"notes": ["The same calculation in plain r²SCAN gives 856.38 eV. Part of that difference is the core's own, and alike in all of the element's crystals."]}, "run_times": {"this_property": ["HSE06 single point (5 atoms, 8×8×8 k-mesh): 28 s on 16 vCPUs (AMD EPYC).", "HSE06 ΔSCF core-level binding energy from a ground state and a spin-polarised core-hole run (40 atoms, 4×4×4 k-mesh): 15 min on 32 vCPUs (AMD EPYC).", "r²SCAN single point (5 atoms, 8×8×8 k-mesh): 4 s on 4 vCPUs (AMD EPYC).", "r²SCAN ΔSCF core-level binding energy from a ground state and a spin-polarised core-hole run (40 atoms, 4×4×4 k-mesh): 73 s on 16 vCPUs (AMD EPYC).", "Together these used 8.4 vCPU-hours."]}}